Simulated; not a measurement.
{"formula": "Tl3La3HfSe8", "space_group": "R-3m", "property": "orbital make-up of the electronic states", "method": {"name": "r²SCAN+rVV10, with Löwdin's projections of the states", "program": "our DFT code", "known_error": "In our tests on 61 crystals, our DFT code and VASP agreed within 0.05 eV on a centre and 1 point on a share nine times in ten, but another choice of orbitals often changes a share by 10 to 60% of itself, and typically moves a centre by 0.1 eV, or by 0.3 for an early metal's d and 0.7 for a metal's p."}, "notes": ["Our DFT code projects the states on free atoms' orbitals, made orthogonal by Löwdin's method, and our own script averages over energy, so counts and shares are approximate.", "A shell's centre is the mean energy of the middle 80% of its filled states, over all its element's atoms, and its marks are the means around their 10% and 90% points. Its count includes its share of the bonds, so a formally empty shell has one too.", "Energies are from the valence-band top, and states are counted down to −12 eV, or −17 for Tl 6s, Tl 6p, La 5d, Hf 5d and Se 4p. A shell may have gaps between its marks, so its centre is a mean and needn't be a level. Weight in a distant band can pull a mark far out, and the centre too.", "The shares of the highest filled and the lowest empty state are means over any states that are degenerate with them. Those within 0.3 eV can differ, since a flatter band nearby can outweigh that state.", "The rest of the states lies in shells that aren't named, such as most elements' outer s, or in no orbital, as between the atoms. Most metals' empty p shells aren't projected on, so their neighbours' counts and shares take in part of that weight.", "The d shell of La is wide enough to take in part of the neighbours' states, so its weight in the filled states can be too high.", "The f shell of La is empty in the free atom, so its count is mixed in from other states, and its weight in the filled states depends much on the projection.", "These states are calculated without spin–orbit coupling, which would split Hf 5d, Se 4p and Tl 6p.", "The remaining notes are on the crystal's structure and ground state.", "The gap in r²SCAN+rVV10 is typically 20 to 30% too narrow, by our tests."], "values": {"filled_shells": {"Tl 6s": {"electrons_per_atom": 1.9, "centre_eV": -4.48, "lower_mark_eV": -5.7, "upper_mark_eV": -1.0}, "Tl 6p": {"electrons_per_atom": 0.9, "centre_eV": null, "lower_mark_eV": null, "upper_mark_eV": -1.6}, "La 5d": {"electrons_per_atom": 1.8, "centre_eV": null, "lower_mark_eV": null, "upper_mark_eV": -1.3}, "La 4f": {"electrons_per_atom": 0.2, "centre_eV": -1.49, "lower_mark_eV": -2.9, "upper_mark_eV": -0.7}, "Hf 5d": {"electrons_per_atom": 2.5, "centre_eV": null, "lower_mark_eV": null, "upper_mark_eV": -1.7}, "Se 4p": {"electrons_per_atom": 4.6, "centre_eV": -2.23, "lower_mark_eV": -3.9, "upper_mark_eV": -1.1}}, "shares_within_0.3_eV_of_the_valence_band_top_percent": {"Se 4p": 67, "Tl 6s": 20, "La 4f": 7, "La 5d": 2, "Tl 6p": 1, "Hf 5d": 1, "the rest": 2}, "shares_within_0.3_eV_of_the_conduction_band_bottom_percent": {"La 5d": 50, "Hf 5d": 28, "Se 4p": 9, "Tl 6p": 4, "La 4f": 2, "the rest": 7}, "shares_of_the_highest_filled_state_percent": {"Se 4p": 67, "Tl 6s": 21, "La 4f": 9, "the rest": 2}, "shares_of_the_lowest_empty_state_percent": {"La 5d": 51, "Hf 5d": 30, "Tl 6p": 7, "Se 4p": 4, "the rest": 7}}, "structure": {"cell": {"a": 8.53, "c": 23.013}, "sites": [["Tl", "9d", 0.5, 0, 0.5], ["La", "9e", 0.5, 0, 0], ["Hf", "3a", 0, 0, 0], ["Se", "6c", 0, 0, 0.261], ["Se", "18h", 0.1511, 0.8489, 0.0672]], "relaxed_in": "r²SCAN+rVV10", "starting_structure": "a calculated one from the Alexandria database"}, "ground_state": {"method": "r²SCAN+rVV10", "program": "our DFT code", "energy_above_hull_meV_per_atom": 48, "magnetic_order": "none"}, "notes_on_the_results": {"notes": ["Part of Tl 6p lies far down, among the s bands, which pull its lower mark down to −12.4 eV, and can pull its centre too, which comes out at −4.31 eV, so neither is given as a value.", "Part of La 5d lies far down, among the s bands, which pull its lower mark down to −11.4 eV, and can pull its centre too, which comes out at −3.29 eV, so neither is given as a value.", "Part of Hf 5d lies far down, among the s bands, which pull its lower mark down to −10.1 eV, and can pull its centre too, which comes out at −3.21 eV, so neither is given as a value."]}, "run_times": {"this_property": ["Our DFT code, r²SCAN+rVV10 single point with density of states (15 atoms, 4×4×4 k-mesh, 8×8×8 k-mesh for the density of states): 52 s on 16 vCPUs (Intel Xeon)."]}}